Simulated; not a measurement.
{"formula": "Ru2MnSi", "space_group": "Fm-3m", "property": "relaxed structure and ground state", "method": {"name": "r²SCAN0", "program": "dft", "in_general": "The crystal is relaxed with density functional theory in a plane-wave PAW code, using r²SCAN0, a hybrid of r²SCAN with a quarter of exact exchange, with spin. DFT starts from a learned potential's guess (PET-MAD or PET-OMat) where that lies near the starting structure, and from the starting structure too where the guess goes far. A few collinear magnetic orders are tried wherever a moment survives, and the relaxation keeps the starting symmetry unless such an order lowers it. All this is at 0 K, for perfectly ordered crystals, without zero-point energy, spin–orbit coupling, a Hubbard U or long-range dispersion forces. Here r²SCAN relaxes each crystal first and searches its magnetic orders. r²SCAN0 then relaxes it again on a coarser k-mesh, and its energy is corrected to the usual mesh by the change that r²SCAN shows between the two. In HSE06, where we tested it, that leaves an error of about 2 meV per atom in an insulator, and up to 20 in a metal. Where both functionals give a crystal no moments and a gap of over 0.15 eV, and r²SCAN shows that the coarser mesh displaces its structure, that is corrected in the same way.", "caveats": ["In a magnetic alloy or element, r²SCAN0 has several states of the d orbitals, and one of lower symmetry may lie below this one. In our tests in HSE06 one did in four of eight such metals, by 0.04 to 0.21 eV per atom. Opposed spins can themselves lower the symmetry and reach such a state, so the difference between the two orders may be off by as much."]}, "notes": ["In a magnetic alloy or element, r²SCAN0 has several states of the d orbitals, and one of lower symmetry may lie below this one. In our tests in HSE06 one did in four of eight such metals, by 0.04 to 0.21 eV per atom. Opposed spins can themselves lower the symmetry and reach such a state, so the difference between the two orders may be off by as much.", "r²SCAN0 began from r²SCAN's result, and ran on a coarser k-mesh. Its energy is corrected to the usual mesh by the change that r²SCAN shows between the two, which in a metal leaves it uncertain by 5 to 20 meV per atom."], "values": {"volume_Å3_per_atom": 12.68, "density_g_per_cm3": 9.34, "formation_energy_eV_per_atom": -0.679, "band_gap_eV": 0.0, "magnetic_order": "antiferromagnetic", "net_spin_moment_μB_per_formula_unit": 0.0, "largest_atomic_spin_moment_μB": 3.84}, "structure": {"cell": {"a": 5.876}, "sites": [["Ru", "8c", 0.25, 0.25, 0.25], ["Mn", "4a", 0, 0, 0], ["Si", "4b", 0.5, 0.5, 0.5]], "relaxed_in": "r²SCAN0", "starting_structure": "a calculated one from the Materials Cloud three-dimensional crystals database, as copied in the data set Massive Atomic Diversity", "before_relaxation": {"space_group": "Fm-3m", "cell": {"a": 5.844}, "sites": [["Ru", "8c", 0.25, 0.25, 0.25], ["Mn", "4a", 0, 0, 0], ["Si", "4b", 0.5, 0.5, 0.5]]}}, "notes_on_the_results": {"notes": ["Relaxed Ru₂MnSi: space group Fm-3m, 4 atoms in the primitive cell, 12.68 Å³ per atom, 9.34 g/cm³", "Neighbours: Ru has 4 Si at 2.54 Å, 4 Mn at 2.54 Å and 6 Ru at 2.94 Å. Mn has 8 Ru at 2.54 Å and 6 Si at 2.94 Å. Si has 8 Ru at 2.54 Å and 6 Mn at 2.94 Å.", "Formation energy: −0.679 eV per atom, from hcp Ru (space group P6_3/mmc), antiferromagnetic δ-Mn (space group Im-3m, not its usual form) and Si (space group Fd-3m).", "Magnetism: antiferromagnetic, with no net moment. Spins are opposed in half of the Mn–Mn pairs at 4.15 Å and in all at 5.88 Å. The spins form alternating (111) layers, 3.4 Å apart. The moments within atomic spheres, whose radii are about 0.4 of each atom's shortest bond and so grow with it, are Ru ±0.05, Mn ±3.84 μB. r²SCAN searched the magnetic orders from four collinear starts, and its best with opposed spins was then relaxed in r²SCAN0, as were parallel spins. In r²SCAN0 it lies 240 meV per Mn below them, give or take 80 on these k-meshes. In r²SCAN itself, the best order with opposed spins lies 79 meV per Mn below parallel spins.", "r²SCAN had relaxed the crystal to 12.72 Å³ per atom.", "Band gap (r²SCAN0): none, so it is a metal."]}, "run_times": {"this_calculation": ["r²SCAN single point, 12 runs (spin-polarised): from 3 s (4 atoms, 6×6×6 k-mesh) to 12 s (16 atoms, 216 k-points, light settings) on 4 vCPUs (AMD EPYC), summing to 82 s.", "r²SCAN relaxation, 2 runs (4 atoms, spin-polarised): 9 s (9×9×9 k-mesh, 4 steps) and 9 s (16×16×16 k-mesh, 3 steps) on 4 vCPUs.", "r²SCAN relaxation (8 atoms, 392 k-points, spin-polarised, 4 steps): 6 s on 16 vCPUs (AMD EPYC).", "r²SCAN0 single point, 4 runs (spin-polarised): from 53 s (4 atoms, 8×8×8 k-mesh) to 4.5 min (8 atoms, 256 k-points) on 16 vCPUs, summing to 10 min.", "r²SCAN0 relaxation, 2 runs (spin-polarised): 2.8 min (4 atoms, 8×8×8 k-mesh, 4 steps) and 6.6 min (8 atoms, 256 k-points, 5 steps) on 16 vCPUs (AMD EPYC).", "Together these used 5.3 vCPU-hours."]}}